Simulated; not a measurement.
{"formula": "NaAl(PO4)F", "space_group": "C2/c", "property": "large polarons", "method": {"name": "r²SCAN, by Fröhlich's model and Feynman's solution of it, from the band masses, the Born charges and the vibrations at Γ", "program": "dft", "known_error": "In our tests on six simple semiconductors and halides, the electrons' coupling lay within 20% of the value that follows from measurements in five (listed by Devreese, arXiv:cond-mat/0004497) and was half of it in CuCl (whose measured phonon we took from memory), and holes, edges of d or f bands and compounds of Pb, Bi or Po weren't tested."}, "notes": ["Masses are in electron masses, at the polar phonons' energy from each band edge, and α is the Fröhlich coupling. The model leaves out short-range forces, which can trap a carrier whatever its α.", "The remaining notes are on the crystal's structure and ground state.", "The gap in r²SCAN is typically 20 to 30% too narrow, by our tests."], "caution": "Some of these results are doubtful; see the notes after them.", "structure": {"cell": {"a": 6.414, "b": 8.228, "c": 6.879, "beta": 115.46}, "sites": [["Na", "4e", 0, 0.332, 0.25], ["Al", "4a", 0, 0, 0], ["P", "4e", 0, 0.6828, 0.25], ["O", "8f", 0.0947, 0.2095, 0.6217], ["O", "8f", 0.1916, 0.43, 0.9027], ["F", "4e", 0, 0.07, 0.25]], "relaxed_in": "r²SCAN", "starting_structure": "a measured one from the Crystallography Open Database"}, "values": {"electron_frohlich_coupling": 2.63, "electron_polaron_binding_meV": 199, "electron_polaron_mass_m_e": 0.82, "hole_frohlich_coupling": 7.27, "hole_polaron_binding_meV": null, "hole_polaron_mass_m_e": null, "mean_longitudinal_polar_phonon_meV": 73}, "ground_state": {"method": "r²SCAN", "program": "dft", "energy_above_hull_meV_per_atom": 0, "magnetic_order": "none"}, "notes_on_the_results": {"notes": ["ε∞ is 2.47 and ε₀ is 7.06, and 1/ε∞ − 1/ε₀, as a mean over directions, is 0.262. The longitudinal polar modes that screen most lie between 16 and 145 meV. One mean stands for them only roughly.", "Electrons, at Γ: the conductivity mass is 0.48, and α uses ⟨√m⟩² = 0.48. Summed over the polar modes, α is 2.63, and with a mean phonon of 73 meV the length √(ħ/2mω) is 10.4 Å. The polaron is bound by 199 meV, and its mass is 0.82.", "Holes, at Γ: the conductivity mass is 3.1, and α uses ⟨√m⟩² = 3.5. Summed over the polar modes, α is 7.27, and with a mean phonon of 71 meV the length √(ħ/2mω) is 3.9 Å. The polaron is bound by 605 meV, and its mass is 86. By direction and band, the masses run from about 1.9 to 8.0 or more, so one mass stands for them only roughly. The polaron's binding and mass count as no value, since so strongly coupled a carrier may well trap itself and hop, which a large polaron's model doesn't describe."]}, "run_times": {"this_property": ["r²SCAN DFPT Γ-point phonons, permittivity and Born charges with their ground state (16 atoms, 63 k-points, further k-points of its own for the field's response): 27 s on 16 vCPUs (AMD EPYC).", "r²SCAN single point with band energies (16 atoms, 63 k-points, bands at 98 k-points): 6 s on 16 vCPUs (AMD EPYC).", "Together these used 8.8 vCPU-minutes."]}}